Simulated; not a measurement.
{"formula": "In2S3", "space_group": "R-3c", "property": "Raman spectrum", "method": {"name": "harmonic modes at Γ, from force constants, Born charges and Raman tensors by perturbation theory in r²SCAN, with Placzek's formula for a powder's areas at 532 nm and 300 K, off resonance", "program": "The DFT code, with our own scripts for the modes, their symmetries and their areas", "known_error": "In our tests on 40 insulators, half of 110 measured Raman lines were met within 1.4%, and nine in ten within 7%; the line of largest area was the one that is measured strongest in 8 of 10 crystals (whose spectra we took from memory), and no efficiency was set against a measured one."}, "notes": ["Strongest means of largest area. Widths aren't calculated, and a narrow line may stand taller.", "Only a few kinds of bond are examined in naming a mode's motion, so it may also stretch others.", "The remaining notes are on the crystal's structure and ground state.", "The measured crystal that matches it was made under high pressure, and may be only metastable at normal pressure.", "A real form can lie above another if it is made at high pressure or temperature. DFT can also misrank two forms, as r²SCAN puts rutile above anatase, and hcp Co above bcc."], "caution": "Some of these results are doubtful; see the notes after them.", "structure": {"cell": {"a": 6.6, "c": 17.729}, "sites": [["In", "12c", 0, 0, 0.1456], ["S", "18e", 0.2996, 0, 0.25]], "relaxed_in": "r²SCAN", "starting_structure": "a measured one from the Crystallography Open Database"}, "values": {"lines_allowed_by_symmetry": 7, "strongest_line_cm-1": 292, "strongest_line_percent_of_area": 31, "strongest_line_efficiency_1e-9_per_cm_per_sr": 480, "total_efficiency_1e-9_per_cm_per_sr": 1600, "lines": [{"frequency_cm-1": 84, "symmetry": "A1g", "area_percent_of_strongest": 47, "kinetic_energy_and_motion": "In 95%"}, {"frequency_cm-1": 87, "symmetry": "Eg", "area_percent_of_strongest": 15, "kinetic_energy_and_motion": "In 95%"}, {"frequency_cm-1": 147, "symmetry": "Eg", "area_percent_of_strongest": 21, "kinetic_energy_and_motion": "In 74%, S 26%"}, {"frequency_cm-1": 165, "symmetry": "Eg", "area_percent_of_strongest": 63, "kinetic_energy_and_motion": "S 87%"}, {"frequency_cm-1": 222, "symmetry": "Eg", "area_percent_of_strongest": 41, "kinetic_energy_and_motion": "S 87%; stretches In–S"}, {"frequency_cm-1": 292, "symmetry": "A1g", "area_percent_of_strongest": 100, "kinetic_energy_and_motion": "S 95%; stretches In–S"}, {"frequency_cm-1": 341, "symmetry": "Eg", "area_percent_of_strongest": 39, "kinetic_energy_and_motion": "S 95%; stretches In–S"}], "optical_modes_by_where_symmetry_allows_them": {"Raman": "2A1g + 5Eg", "infrared": "2A2u + 4Eu", "neither Raman nor infrared": "2A1u + 3A2g"}, "mean_electronic_permittivity": 7.88}, "measured": ["Measured on In2S3 (I41/amd): electronic permittivity 6.5."], "ground_state": {"method": "r²SCAN", "program": "dft", "energy_above_hull_meV_per_atom": 21, "magnetic_order": "none"}, "notes_on_the_results": {"notes": ["In the vibration at 292 cm⁻¹, with the largest move of an atom taken as 0.1 Å, the first-order changes of length include −0.06 to +0.08 Å for In–S (2.57 to 2.71 Å long, and changing most at 2.71).", "With a least direct gap of only 1.24 eV in r²SCAN, the Raman strengths are rough, and in our test a gap of 1.2 eV gave ZnO the wrong strongest line. They grow fast as a gap narrows, so any error in the gap shows in them, and a laser of 2.33 eV that is near the real gap, or above it, gives other strengths, by resonance.", "A separate calculation of its harmonic spectrum, by frozen waves, found no imaginary mode at its own wavevectors.", "The remaining notes are on the crystal's structure and ground state.", "The crystal lies 21 meV per atom above another structure of this formula, a measured one (COD 4000813) in space group I4_1/amd.", "At its size, the gap in r²SCAN is typically 20 to 40% too narrow, by our tests, and can be under half the real one."]}, "run_times": {"this_property": ["r²SCAN DFPT Γ-point phonons, permittivity and Born charges with their ground state (10 atoms, 100 k-points, 8×8×8 k-mesh for the density and further k-points of its own for the field's response): 2.5 min on 4 vCPUs (Intel Xeon 6975P-C).", "r²SCAN DFPT Raman tensors and χ⁽²⁾ with their ground state (10 atoms, 4×4×4 k-mesh, 9×9×9 k-mesh for the density and further k-points of its own for the field's response): 4.3 min on 16 vCPUs (AMD EPYC).", "Together these used 79 vCPU-minutes."]}}